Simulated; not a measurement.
{"property": "adsorption energy", "adsorbate": "SiI4", "adsorbate_name": "silicon tetraiodide", "adsorbate_formula": "I4Si", "surface": "amorphous SiO₂ with 4.1 OH per nm²", "series": ["Adsorption of the compounds SiX4 on amorphous SiO₂ with 4.1 OH per nm², changing the ligands", "Adsorption of the compounds MI4 on amorphous SiO₂ with 4.1 OH per nm², changing the central atom M", "Adsorption of SiI4 on hydroxylated amorphous oxides, changing the oxide", "Adsorption of SiI4 on hydroxylated SiO₂, changing its form and face", "Adsorption of SiI4 on the metals, nitrides and oxides that meet in selective deposition, changing the surface"], "definition": "The energy of the slab with one adsorbate, less those of the relaxed clean slab and the free adsorbate, so that a negative one means binding. It has no zero-point, thermal or spin–orbit term.", "method": "Plane-wave PAW DFT, with a dipole correction and Gaussian smearing of 0.01 eV, extrapolated to none. r²SCAN+rVV10 relaxed the slabs at a cutoff of 570 eV with the Γ point. rev-vdW-DF2, RPBE-D3, HSE06-D3 and ωB97M-V are self-consistent single points on those structures, at 510 eV (570 for ωB97M-V). D3 is the dftd3 library's, with zero damping for RPBE and Becke–Johnson damping for HSE06. The free adsorbate is in a box, at Γ. The DFT code's cutoffs are the middle of a smooth edge, and its single points have its search for lower electronic states. The slab's runs have no spin, and that with the adsorbate was tested for a magnetic state.", "slab": "The slab was cut from a glass that the learned potential PET-MAD-S 1.6 quenched from the melt, and that r²SCAN+rVV10 relaxed to zero stress. Its lower part is held, and the cut bonds there are capped with H or OH. That potential chose which silanols to condense, and annealed the top, and r²SCAN+rVV10 then chose among several forms. Its cell has 60 O, 29 Si and 12 H, and one adsorbate on one side, which is 0.69 per nm².", "search": "The learned potential PET-MAD with D3 and another learned potential proposed poses from 208 starts and 48 further moves. DFT took a few steps in 10 trials, and went on to relax 4. The search was for the whole molecule, and didn't look for its reactions, whose products may lie much lower. Starts were put in contact, so a barrier may lie between the gas and a structure here.", "known_errors": "Against 14 measured energies of small molecules on hydroxylated silica, r²SCAN+rVV10 failed our check. It missed them by 0.51 eV on average (95% of their mean), mostly binding too strongly, and changes between like cases by 0.30 eV (326%). The other methods' errors in the energies were 83% in rev-vdW-DF2, 78% in RPBE-D3, 101% in HSE06-D3 and 93% in ωB97M-V. All but one of those cases set a powder against the best site of a small patch of glass, which has deep hollows and strained Si. They leave out additions across a Si–O bond, by a rule made after the first results. On quartz, the one crystal, r²SCAN+rVV10's error was 5%. None of those adsorbates had I or Si. In 76 adsorptions of molecules on silicon and, less often, its oxide and nitride, mostly weak ones, the mean differences from our values corrected to CCSD(T) were 8% (0.05 eV) for r²SCAN+rVV10, 10% for rev-vdW-DF2, 12% for ωB97M-V, 15% for RPBE-D3 and 17% for HSE06-D3. In 70 random cases, two searches that were at least as thorough as this one differed by over 0.05 eV in five (by up to 1.2 eV, or about 50%), and in a sixth only one of them found a minimum with the molecule whole. So a lower structure is missed in a few per cent or more. In 25 cases, 1.3 to 2 times the area moved the energy by 0.02 eV on average (1%), and 0.19 at most. In 27 cases on nine crystalline faces, a slab half as thick again moved it by 0.01 eV on average (1%) and 0.08 at most, but on rutile TiO₂(110) the thickness moved it by up to 0.3 eV (12%). ", "notes": ["This is one patch of 1.5 nm² of one glass, whose sites differ from each other and from other patches'. It has strained small rings, and hollows about 5 Å deep.", "The energies here count from a higher, metastable form."], "adsorption_energy_eV": {"r²SCAN+rVV10": -0.79, "rev-vdW-DF2": -0.69, "RPBE-D3": -0.73, "HSE06-D3": -1.15, "ωB97M-V": -0.89}, "agreement": "The 5 functionals agree on the sign. They span 0.46 eV, or 58% of r²SCAN+rVV10's value.", "log10_of_the_desorption_rate_per_s": {"about": "Only an estimate, which takes the binding energy for the barrier. Its prefactor of 1e16 per second is assumed, and could be off by two or three powers of ten. Each 0.1 eV of error in the energy is about another, and r²SCAN+rVV10 mostly binds too strongly, so the true rate is probably higher, and may lie outside the range. A reaction may come first.", "150 °C": {"r²SCAN+rVV10": 7, "range_over_the_functionals": [2, 8]}, "300 °C": {"r²SCAN+rVV10": 9, "range_over_the_functionals": [6, 10]}}, "in_r²SCAN+rVV10": {"geometry": {"about": "A bond here is a distance within 0.4 Å of the sum of two covalent radii, or 0.3 Å with H.", "binding": "No atom of it is within bonding distance of the surface. It accepts 1 hydrogen bond.", "hydrogen_bonds_ang": [{"surface O–H···I": 2.63}], "height_of_its_lowest_I_over_the_outermost_O_ang": -1.52, "its_most_changed_bonds_free_and_adsorbed_ang": {"I–Si": [[2.438, 2.465], [2.438, 2.424], [2.438, 2.425], [2.438, 2.439]]}, "largest_move_in_the_slab_but_for_H_ang": {"O": 0.21}, "shortest_distance_to_its_periodic_images_ang": 8.67}, "parts_of_the_energy_eV": {"straining_the_slab": 0.03, "straining_the_adsorbate": 0.01, "joining_the_two_in_those_shapes": -0.83}, "rVV10's_term_within_the_whole_eV": -0.57, "bader_charges_e": {"net_on_the_adsorbate's_atoms": 0.1, "at_its_closest_bonds_before_and_after": {"surface H (which had bonds to 1 O)": [0.62, 0.61], "adsorbate I (which had bonds to 1 Si)": [-0.51, -0.47]}}, "dipole_of_the_free_adsorbate_debye": 0.02, "shift_of_the_vacuum_level_on_adsorption_eV": -0.06, "vibrations": {"about": "Harmonic and unscaled. The slab is fixed. Modes against the surface are rough, and those under 100 cm⁻¹ aren't listed.", "free_per_cm": [404, 402, 402, 168], "adsorbed_per_cm": [416, 402, 387, 168], "change_of_zero_point_energy_on_adsorption_eV": 0.01}, "other_relaxed_structures": [{"binding": "No atom of it is within bonding distance of the surface, and it has no ordinary hydrogen bond.", "energy_from_the_same_zero_eV": -0.59}], "structure": {"about": "In Å, from the slab's nearest atom, with z along the outward normal.", "cell_ang": [[12.048, 0.0, 0.0], [-0.184, 12.041, 0.0], [0.0, 0.0, 32.0]], "adsorbate": ["Si 3.69 -0.44 0.67", "I 4.93 -0.01 -1.37", "I 2.83 1.66 1.57", "I 1.80 -1.92 0.12", "I 5.05 -1.55 2.34"], "nearest_atoms_of_the_slab": ["H 0.00 0.00 0.00", "O -0.61 -3.92 -0.26", "O 7.40 -2.07 -2.50", "H 7.89 -1.11 0.01", "O 7.76 -2.08 0.15", "O -0.75 0.60 -0.14", "O 0.33 3.03 -0.62", "H -0.74 -4.48 0.51", "O 1.91 -0.22 -3.38", "O 7.33 2.65 -0.65", "O 2.19 2.36 -2.28", "O 8.13 1.25 -2.83", "O 8.57 0.36 -0.35", "O 4.35 2.23 -4.43"]}}, "orbital_levels_from_the_vacuum_eV": {"about": "A thin slab's edges differ from a thick crystal's, and may be those of either face. An empty level within 1.2 eV of the vacuum is left out.", "r²SCAN+rVV10": {"clean_slab_over_the_whole_zone": {"highest_filled": -8.15, "lowest_empty": -1.94}, "free_adsorbate": {"highest_filled": -6.88, "lowest_empty": -3.25}, "with_the_adsorbate_on_the_mesh": {"highest_filled": -6.77, "lowest_empty": -3.21, "shares_of_those_on_the_adsorbate": [0.94, 0.92]}}, "HSE06": {"clean_slab_over_the_whole_zone": {"highest_filled": -9.09, "lowest_empty": -1.75}, "free_adsorbate": {"highest_filled": -7.33, "lowest_empty": -3.08}, "with_the_adsorbate_on_the_mesh": {"highest_filled": -7.21, "lowest_empty": -2.98, "shares_of_those_on_the_adsorbate": [0.95, 0.92]}}}, "runs_below": "They are those on the slab with its adsorbate, and any that ran out of memory. The references' had like inputs, and are left out with their warnings. The first steps were stopped after six on purpose, which the DFT code can call a failure.", "run_times": ["relaxations with a learned potential, and not DFT (106 atoms): 45 s on one shared H100.", "search for poses with the learned potential PET-MAD-S 1.6.0 and D3 (106 atoms): 960 s on 16 vCPUs (Intel Xeon).", "r²SCAN+rVV10 first steps from several poses in the DFT code, 3 runs (106 atoms): 116 to 222 s each on 8 vCPUs (AMD EPYC).", "r²SCAN+rVV10 relaxation, 4 runs (106 atoms): 28 to 257 s each on 8 vCPUs (AMD EPYC, Intel Xeon).", "r²SCAN+rVV10 forces at displaced structures, for vibrations, in the DFT code (106 atoms): 618 s on 8 vCPUs (AMD EPYC).", "r²SCAN+rVV10 single point, 3 runs (106 atoms): 79 to 127 s each on 8 vCPUs (AMD EPYC).", "rev-vdW-DF2 and RPBE single points (106 atoms): 29 s on 8 vCPUs (AMD EPYC).", "HSE06 single point (106 atoms): 11 s on one H200.", "ωB97M-V single point (106 atoms): 18 s on one H200."]}